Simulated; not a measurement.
{"formula": "TaNb6Rh", "space_group": "Amm2", "property": "electric field gradients and quadrupole couplings", "method": {"name": "r²SCAN", "program": "dft", "known_error": "In our tests on 74 crystals, 83 quadrupole couplings of various elements lay typically 10% from the measured ones, and within 25% four times in five, though small ones can be far off."}, "notes": ["The gradients are for atoms at rest. Vzz is the tensor's principal value of largest size. A coupling is the size of eQVzz/h, for the isotope's tabulated quadrupole moment Q (Stone, IAEA, INDC(NDS)-0833, 2021). A site's number counts its element's sites in the structure's order.", "Spin–orbit coupling is left out, which can move the gradients at and beside Ta. In our tests it moved some heavy elements' by next to nothing, and Bi's in Bi₂Se₃ by over half."], "caution": "Some of these results are doubtful; see the notes after them.", "structure": {"cell": {"a": 3.294, "b": 9.209, "c": 9.168}, "sites": [["Ta", "2a", 0, 0, 0], ["Nb", "2a", 0, 0, 0.494], ["Nb", "2b", 0.5, 0, 0.7476], ["Nb", "4d", 0, 0.249, 0.2459], ["Nb", "4e", 0.5, 0.2483, 0.496], ["Rh", "2b", 0.5, 0, 0.2436]], "relaxed_in": "r²SCAN", "starting_structure": "a calculated one from the Alexandria database"}, "values": {"sites": {"Ta": {"Vzz_1e21_V_per_m2": 1.8, "asymmetry": 0.98, "isotope": "181Ta", "quadrupole_coupling_size_MHz": 138, "highest_NQR_line_MHz": 26.5}, "Nb1": {"Vzz_1e21_V_per_m2": 1.09, "asymmetry": 0.37, "Vzz_axis": "along b", "isotope": "93Nb", "quadrupole_coupling_size_MHz": 8.44, "highest_NQR_line_MHz": 1.39}, "Nb2": {"Vzz_1e21_V_per_m2": 1.02, "asymmetry": 0.76, "Vzz_axis": "along b", "isotope": "93Nb", "quadrupole_coupling_size_MHz": 7.89, "highest_NQR_line_MHz": 1.25}, "Nb3": {"Vzz_1e21_V_per_m2": 1.02, "asymmetry": 0.01, "Vzz_axis": "at 39° to its shortest bond (to Nb)", "isotope": "93Nb", "quadrupole_coupling_size_MHz": 7.86, "highest_NQR_line_MHz": 1.31}, "Nb4": {"Vzz_1e21_V_per_m2": 8.72, "asymmetry": 0.11, "Vzz_axis": "at 53° to its shortest bond (to Nb)", "isotope": "93Nb", "quadrupole_coupling_size_MHz": 67.5, "highest_NQR_line_MHz": 11.2}, "Rh": {"Vzz_1e21_V_per_m2": 9.17, "asymmetry": 0.0}}}, "ground_state": {"method": "r²SCAN", "program": "dft", "energy_above_hull_meV_per_atom": 0, "magnetic_order": "none"}, "notes_on_the_results": {"notes": ["At Nb1, a coarser mesh of k-points changes the gradient by 15%.", "At Nb2, a coarser mesh of k-points changes the gradient by 25%.", "At Nb3, a coarser mesh of k-points changes the gradient by 11%.", "By Löwdin's projections, Nb1's d orbitals hold 4.30 electrons, and dxy + dx²−y² − (dxz + dyz)/2 − dz² is −0.15, with z along the axis of Vzz; Nb2's d orbitals hold 4.34 electrons, and dxy + dx²−y² − (dxz + dyz)/2 − dz² is +0.02, with z along the axis of Vzz; Nb4's d orbitals hold 4.42 electrons, and dxy + dx²−y² − (dxz + dyz)/2 − dz² is +0.02, with z along the axis of Vzz. These counts move charge from anions to cations, so they compare only between sites with like neighbours, and to about 0.03 electron. A positive imbalance makes Vzz more positive, but uneven p orbitals, which aren't counted, often outweigh it.", "At Ta and Rh, a coarser mesh of k-points may change the gradient by up to a quarter, or by 0.04 × 10²¹ V/m² where it is small.", "Where the asymmetry is near 1, Vzz's sign and axis say little."]}, "run_times": {"this_property": ["r²SCAN single point with electric field gradients, 2 runs (8 atoms): 21 s (1,300 k-points) and 30 s (2,754 k-points) on 16 vCPUs (AMD EPYC).", "r²SCAN single point (8 atoms, 640 k-points): 43 s on 4 vCPUs (AMD EPYC).", "Together these used 16 vCPU-minutes."]}}